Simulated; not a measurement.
{"formula": "CuUF6", "space_group": "P-1", "property": "refractive index and optical absorption", "method": {"name": "r²SCAN+U by independent particles, moved to HSE06's gap, without excitons, local fields, phonons or spin–orbit coupling", "program": "dft", "known_error": "We have no test on magnets, and in our tests on 54 other crystals with direct gaps over 1.2 eV, it missed the refractive index measured below the gap by 3% on average."}, "notes": ["Spin–orbit coupling, which is left out, splits a partly filled f shell, and may change the gap and this spectrum markedly.", "The onsets share the error of HSE06's gap. We have no test on such magnets, and in our tests on four magnetic dioxides of actinides HSE06 missed the measured gap by 0.3 eV on average.", "Coordinates of k are in the reciprocal axes of the conventional cell.", "The remaining notes are on the crystal's structure and ground state.", "The ground state's moments on uranium are the spins alone, without the orbital moments that spin–orbit coupling brings. The real moments on uranium, and their order, may be quite different, or they may vanish.", "r²SCAN+U can choose the wrong magnetic order, or give one to a crystal that really has none."], "caution": "Some of these results are doubtful; see the notes after them.", "values": {"refractive_index_at_long_wavelengths": 1.89, "electronic_permittivity": 3.65, "refractive_index_at_589_nm": 3.86, "refractive_index_at_589_nm_by_polarisation": {"at 39° from b": 1.6, "at 42° from c": 4.04, "nearly perpendicular to the bc plane": 5.73}, "birefringence_at_long_wavelengths": 0.6, "birefringence_at_589_nm": 4.127, "abbe_number": null, "onset_of_direct_absorption_at_1_per_μm_eV": 2.08, "onset_above_band_gap_eV": 0.01, "onset_of_direct_absorption_at_10_per_μm_eV": 2.08, "direct_absorption_at_589_nm_per_μm": 20, "efficiency_of_an_ideal_solar_cell_0.5_μm_thick_by_direct_absorption_percent": 20.1}, "structure": {"cell": {"a": 5.252, "b": 5.17, "c": 6.081, "alpha": 92.67, "beta": 118.33, "gamma": 117.42}, "sites": [["Cu", "1a", 0, 0, 0], ["U", "1g", 0, 0.5, 0.5], ["F", "2i", 0.1311, 0.3686, 0.2359], ["F", "2i", 0.1478, 0.2483, 0.7404], ["F", "2i", 0.5397, 0.9084, 0.7653]], "relaxed_in": "r²SCAN+U (U = 1 eV on uranium)", "starting_structure": "a calculated one, made by putting other elements into a structure from the Materials Project or the Crystallography Open Database and relaxing it with the learned potential PET-OMat"}, "ground_state": {"method": "r²SCAN+U", "program": "dft", "energy_above_hull_meV_per_atom": 61, "magnetic_order": "ferrimagnetic"}, "notes_on_the_results": {"notes": ["Every transition is moved up by 1.75 eV, which makes the least direct gap 2.08 eV, as in HSE06. That is also its band gap, to within 0.02 eV.", "The transition across r²SCAN+U's least direct gap, at a point near k = (0.01, −0.32, 0.26), is weak: its Kane energy 2|p|²/m is 0.19 eV, as a mean over polarisations. No transition at that point up to 3.0 eV higher has a mean Kane energy of 1 eV. But absorption is strong just above that gap, so the transition across the least direct gap doesn't describe the edge.", "Some polarisation reaches 1 per μm at 2.08 eV, but from 3.54 to 3.78 eV none does, and only at 3.83 eV do they all. The first polarisation lies at 8° from a and the last at 7° from a, 9° apart. In between, the strongest absorption falls back to 0.00 per μm, at 3.68 eV.", "Up to 9 eV, the mean ε₂, smoothed by 0.1 eV, has 6 peaks, of which the lowest in energy and the most prominent are 12 at 2.2 eV, 0.72 at 4.9 eV, 0.61 at 6.6 eV and 1.4 at 7.9 eV.", "Light of 589 nm lies above the direct gap, so the index there is the real part of a complex one, which we haven't tested and which can change fast with the wavelength. The mean index doesn't rise from 656 nm to 486, where it is 2.56 and 0.72, so it has no Abbe number.", "The mean indices, the absorption, its onsets and the efficiency are from n and k averaged over the three principal polarisations, whose permittivities are the eigenvalues of the complex tensor. The electronic permittivity is the mean of those eigenvalues in the static limit, and so needn't be the mean index squared. At 589 nm the three polarisations have indices of 1.60, 4.27 and 5.72, and coefficients 4πk/λ of 0.02, 2.9 and 57 per μm. The principal polarisations aren't all linear here, so their indices differ from those of linear ones, which give the birefringence. The onsets that are given for single polarisations are for linear ones, which needn't be these. Where the polarisations differ much, a real film or powder can be far from their mean, depending on its grains' size and orientation.", "Sunlight (AM1.5G) offers 13.1 mA/cm² above the band gap of 2.07 eV, of which a film 500 nm thick on a mirror, with no reflection at its front, absorbs 12.3. With only the radiative loss of a perfect absorber with that gap, a film's efficiency would be 20.1%. That is as uncertain as the absorption near the edge.", "At photon energies where a polarisation has a negative ε₁ and an ε₂ under 0.05, it reflects light and hardly absorbs it, so its k counts as zero in the absorption, the onsets and the efficiency.", "The shift exceeds the gap that it corrects, so the strength of the absorption near the edge is uncertain. Where that absorption is strong, the index is uncertain too, even at long wavelengths. In a magnet one shift for all transitions is crude, and those within an ion's own shell, which colour many such crystals, are missing. With uranium, spin–orbit coupling could lower the edge by anything from almost nothing to about 1.2 eV, and no value from this spectrum is corrected for that. If p, d or f levels of uranium form a band edge, spin–orbit coupling mixes them, which can brighten a weak or forbidden transition, though not one that parity forbids, and can shrink the spread between polarisations. r²SCAN+U misplaces the f levels of uranium, so the transitions from or to them are unreliable.", "The remaining notes are on the crystal's structure and ground state.", "The crystal's relaxation moved far from the starting structure.", "The crystal has moments on Cu, which has no U, and in our tests on such compounds so narrow a gap in r²SCAN+U was typically a seventh of HSE06's."]}, "run_times": {"this_property": ["HSE06 single point with band energies, 2 runs (8 atoms, 60 k-points, bands at 10 k-points, spin-polarised): 4.4 to 6.4 min each on 16 vCPUs (AMD EPYC).", "PBEsol+U single point, 3 runs (8 atoms, 3×3×3 k-mesh, spin-polarised): 10 to 23 s each on 4 vCPUs, summing to 50 s.", "PBEsol+U search for the lowest filling of the orbitals (8 atoms, 3×3×3 k-mesh, spin-polarised, light settings): 43 s on 4 vCPUs (Intel Xeon).", "r²SCAN+U single point with independent-particle optics, 2 runs (8 atoms, 336 k-points, spin-polarised): 84 s (1 k-point for the optics, 23 empty bands) and 4.6 min (38 empty bands, k·p interpolation between the k-points) on 16 vCPUs (AMD EPYC).", "Together these used 4.6 vCPU-hours."]}}